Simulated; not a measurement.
{"formula": "BaBi2B4O10", "space_group": "P2_1/c", "property": "electronic permittivity and Born charges", "method": {"name": "HSE06 perturbation theory, with the ions held, on the structure from r²SCAN", "program": "dft", "known_error": "In our tests of HSE06 on 19 crystals without moments, the electronic permittivity was typically 2% from the measured one, and at worst 35% too low."}, "notes": ["The indices and the reflectance, at normal incidence, hold well below the gap and above the vibrations, and the polarisability is by Clausius and Mossotti's relation. A single permittivity is a mean over directions, and the single index and the reflectance follow from the mean electronic permittivity. The principal indices are listed lowest first, and the birefringence is their spread.", "Tensors have x along a and y in the plane of a and b, and a Born tensor is that of the atom at its site's listed position, with a row for each direction of the field. An element's sites are numbered in the structure's order.", "The structure's stability wasn't tested in HSE06.", "The values leave out spin–orbit coupling.", "The remaining notes are on the crystal's structure and ground state.", "With spin–orbit coupling a gap in r²SCAN is usually too narrow, so it needn't be nearer the real one than the gap without."], "caution": "The crystal's structure or ground state is in some doubt; see the notes after the results.", "structure": {"cell": {"a": 10.173, "b": 6.392, "c": 12.491, "beta": 102.99}, "sites": [["Ba", "4e", 0.1276, 0.0936, 0.3765], ["Bi", "4e", 0.273, 0.6493, 0.6283], ["Bi", "4e", 0.4834, 0.178, 0.6169], ["B", "4e", 0.0063, 0.1094, 0.1048], ["B", "4e", 0.1971, 0.1292, 0.659], ["B", "4e", 0.2166, 0.5842, 0.3276], ["B", "4e", 0.3879, 0.2049, 0.8297], ["O", "4e", 0.0556, 0.5818, 0.6374], ["O", "4e", 0.0889, 0.2353, 0.5766], ["O", "4e", 0.1264, 0.6641, 0.3996], ["O", "4e", 0.1323, 0.0083, 0.73], ["O", "4e", 0.2733, 0.5024, 0.0966], ["O", "4e", 0.2874, 0.7272, 0.7982], ["O", "4e", 0.2889, 0.2124, 0.2257], ["O", "4e", 0.313, 0.0653, 0.8885], ["O", "4e", 0.4385, 0.124, 0.4054], ["O", "4e", 0.4959, 0.0965, 0.7901]], "relaxed_in": "r²SCAN", "starting_structure": "a calculated one from the Materials Project"}, "values": {"electronic_permittivity": 3.71, "refractive_index": 1.93, "principal_refractive_indices": [1.891, 1.943, 1.947], "birefringence": 0.056, "reflectance_below_the_gap": 0.1, "electronic_polarisability_Å3_per_formula_unit": 22.4, "electronic_permittivity_tensor": [[3.77, 0, 0.06], [0, 3.78, 0], [0.06, 0, 3.59]], "born_charges_e": [{"site": "Ba", "mean": 2.88, "tensor": [[3.13, -0.04, -0.04], [-0.07, 2.77, -0.05], [-0.01, 0.05, 2.75]]}, {"site": "Bi1", "mean": 4.06, "tensor": [[4.05, 0.42, 0.6], [0.28, 4.41, -0.39], [0.65, -0.19, 3.73]]}, {"site": "Bi2", "mean": 4.05, "tensor": [[3.82, 0, 0.17], [0.36, 3.81, 0.64], [0.01, 0.72, 4.52]]}, {"site": "B1", "mean": 2.33, "tensor": [[3.28, -0.72, 0.3], [-0.06, 2.66, -0.58], [0.22, -0.51, 1.05]]}, {"site": "B2", "mean": 2.41, "tensor": [[2.62, -0.22, 0.12], [-0.48, 2.52, 0.3], [0.12, -0.09, 2.09]]}, {"site": "B3", "mean": 2.61, "tensor": [[2.87, 0.06, -0.46], [0.13, 2.84, -0.15], [-0.43, -0.2, 2.11]]}, {"site": "B4", "mean": 2.48, "tensor": [[2.61, -0.09, -0.18], [-0.03, 2.58, 0.57], [-0.23, 0.57, 2.26]]}, {"site": "O1", "mean": -2.02, "tensor": [[-2.81, -0.8, -0.21], [-0.41, -2.09, -0.25], [-0.36, -0.34, -1.16]]}, {"site": "O2", "mean": -1.91, "tensor": [[-2.16, 0.65, -0.2], [0.8, -2.04, 0], [-0.26, 0.04, -1.53]]}, {"site": "O3", "mean": -2.1, "tensor": [[-3.13, -0.23, 0.2], [-0.11, -1.52, -0.11], [0.16, -0.16, -1.64]]}, {"site": "O4", "mean": -1.87, "tensor": [[-1.97, -0.04, 0.04], [-0.09, -1.73, 0.43], [-0.02, 0.43, -1.9]]}, {"site": "O5", "mean": -2.24, "tensor": [[-2.08, 0.33, 0.15], [0.08, -3.16, 0.22], [0.02, -0.02, -1.48]]}, {"site": "O6", "mean": -2.12, "tensor": [[-2.24, 0.43, -0.22], [0.71, -1.96, -0.24], [0.01, -0.41, -2.16]]}, {"site": "O7", "mean": -2.14, "tensor": [[-2.02, -0.04, -0.22], [-0.15, -2.33, -0.01], [-0.27, -0.07, -2.07]]}, {"site": "O8", "mean": -2.04, "tensor": [[-2.04, -0.57, 0.14], [-0.61, -2.44, -0.05], [0.2, -0.08, -1.65]]}, {"site": "O9", "mean": -2.15, "tensor": [[-1.37, 0.52, -0.03], [0.51, -2.66, 0.58], [0.1, 0.04, -2.41]]}, {"site": "O10", "mean": -2.24, "tensor": [[-2.55, 0.17, -0.16], [0.3, -1.67, 0.09], [0.1, 0.17, -2.5]]}]}, "ground_state": {"method": "r²SCAN", "program": "dft", "energy_above_hull_meV_per_atom": 0, "magnetic_order": "none"}, "notes_on_the_results": {"notes": ["The remaining notes are on the crystal's structure and ground state.", "The ground state's band edges weren't searched for again with spin–orbit coupling, so its gap with that may be too wide.", "Without spin–orbit coupling, a wide gap in r²SCAN of an oxide of Bi is typically within about 10% of the measured edge of absorption."]}, "run_times": {"this_property": ["HSE06 single point (68 atoms, 4 k-points): 39 s on 16 vCPUs (Intel Xeon).", "HSE06 DFPT permittivity and Born charges with their ground state (68 atoms, 4 k-points, further k-points of its own for the field's response): 3.0 min on 32 vCPUs (Intel Xeon).", "Together these used 1.8 vCPU-hours."]}}